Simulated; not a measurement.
{"formula": "Hf3PdAl3Ge2", "space_group": "P-62m", "property": "plasma frequency and Fermi velocity", "method": {"name": "r²SCAN", "program": "The DFT code and BoltzTraP2 26.3.1", "known_error": "In our tests on 28 metals, its plasma frequencies missed the measured ones by 13% in the median and were mostly too high, most of all in the magnets Fe and FeSn, at 1.7 and 2.6 times the measured."}, "notes": ["BoltzTraP2 interpolated the bands from 126 irreducible k-points. The sums over the Fermi surface are at 300 K, without spin–orbit coupling. The plasma frequency is Drude's, unscreened. All electrons are taken to have one mean free path λ, which isn't calculated. Correlations that make electrons heavier are left out."], "structure": {"cell": {"a": 6.784, "c": 3.856}, "sites": [["Hf", "3f", 0.406, 0, 0], ["Pd", "1a", 0, 0, 0], ["Al", "3g", 0.7561, 0, 0.5], ["Ge", "2d", "1/3", "2/3", 0.5]], "relaxed_in": "r²SCAN", "starting_structure": "a calculated one from the Alexandria database"}, "values": {"plasma_frequency_eV": 2.86, "rms_fermi_velocity_1e5_m_per_s": 3.36, "resistivity_times_mean_free_path_1e-16_ohm_m2": 23.7, "lowest_plasma_frequency_eV": 2.16, "highest_plasma_frequency_eV": 3.15, "resistivity_times_mean_free_path_along_best_axis_1e-16_ohm_m2": 20.0, "resistivity_times_mean_free_path_along_worst_axis_1e-16_ohm_m2": 37.8}, "ground_state": {"method": "r²SCAN", "program": "dft", "energy_above_hull_meV_per_atom": 95, "magnetic_order": "none"}, "notes_on_the_results": {"notes": ["The plasma frequency is 3.15 eV in the ab plane and 2.16 along c, with a root mean square of 2.86. On their own k-mesh, these sums have 0.47 states per eV and atom at the Fermi level.", "The resistivity times λ is 20.0 × 10⁻¹⁶ Ω m² in the ab plane and 37.8 along c, with a harmonic mean of 23.7."]}, "run_times": {"this_property": ["r²SCAN single point with band energies, 2 runs (9 atoms, 360 k-points): 24 s (bands at 56 k-points) and 24 s (bands at 126 k-points) on 4 vCPUs.", "r²SCAN single point with band energies (9 atoms, 360 k-points, bands at 320 k-points): 34 s on 16 vCPUs (Intel Xeon).", "BoltzTraP2, band interpolation and Boltzmann transport, 2 runs (9 atoms, 4 bands): 4 s (56 irreducible k-points) and 4 s (126 irreducible k-points) on 4 vCPUs (AMD EPYC).", "Together these used 13 vCPU-minutes."]}}